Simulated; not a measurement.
{"formula": "BaTiO3", "space_group": "C222_1", "property": "point defect", "of": {"defect": "F on O's site", "site": ["O", "4b", 0, 0.5208, 0.25]}, "method": {"name": "HSE06 supercell at one k-point, with the atoms held where r²SCAN left them after a search in PBEsol, and corrected for its size", "program": "VASP 6.6.1, with our DFT code for the band gap and the permittivities, and pydefect 0.10.1 for the correction"}, "notes": ["Only the nearest neighbours are listed, so longer bonds may be left out.", "In such a compound of Ti, HSE06's gap may be too wide as well as too narrow, and the levels' depths err with it.", "The remaining notes are on the crystal's structure and ground state.", "The crystal lies 6 meV per atom above another structure of this formula, a measured one (COD 9016624) in space group R3m.", "A real form can lie above another if it is made at high pressure or temperature. DFT can also misrank two forms, as r²SCAN puts rutile above anatase, and hcp Co above bcc.", "The gap in r²SCAN is typically 20 to 30% too narrow, by our tests."], "caution": "Some of these results are doubtful; see the notes after them.", "structure": {"cell": {"a": 5.764, "b": 9.914, "c": 13.987}, "sites": [["Ba", "4b", 0, 0.0009, 0.25], ["Ba", "8c", 0.0146, 0.3343, 0.0966], ["Ti", "4a", 0.0271, 0, 0], ["Ti", "8c", 0.0237, 0.3314, 0.8461], ["O", "4b", 0, 0.5208, 0.25], ["O", "8c", 0.0004, 0.1644, 0.9196], ["O", "8c", 0.2244, 0.2557, 0.7532], ["O", "8c", 0.2473, 0.0822, 0.0806], ["O", "8c", 0.2489, 0.0844, 0.4191]], "relaxed_in": "r²SCAN", "starting_structure": "a calculated one from the Materials Project"}, "values": {"host_band_gap_eV": 3.6, "stable_charges": [1, 0], "further_charges_may_be_stable": true, "transition_levels": [{"charges": "+1/0", "above_valence_band_eV": null, "below_conduction_band_eV": null}]}, "ground_state": {"method": "r²SCAN", "program": "our DFT code", "energy_above_hull_meV_per_atom": 6, "magnetic_order": "none"}, "notes_on_the_results": {"notes": ["Charges from +1 to −1 were calculated, in a supercell of 90 atoms whose images lie 9.9 Å apart. There, at one mean-value k-point, away from Γ, VASP relaxed ten defect structures with PBEsol, and then, with r²SCAN, the best at each charge that the defect held. A relaxation stops, often at its first step in the second functional, once it is predicted to gain under 4 meV more in the first or 8 meV in the second, and that gain is counted. One that runs out of steps may have up to 50 meV left. The size correction (after Kumagai and Oba) uses a static permittivity taken as 29 to over 200 by axis. In our DFT code's perturbation theory with r²SCAN a polar vibration is too near zero in frequency to fix the permittivity, and that vibration is taken as real and very soft. Of three sites it is on the one that is lowest at a charge of +1, by 0.37 and 0.38 eV in PBEsol. Its other charges were started only there, and on another site its levels may differ. Of the five sites that O has, only three were calculated.", "VASP then ran HSE06 on two of the defect's structures and on the perfect cell, with the atoms held. Those are the states that were stable in r²SCAN or might become so, and the hybrid hasn't tested any other charge. The valence-band top is the perfect cell's highest level, moved by r²SCAN's step from its k-point to the true top, and the gap of 3.6 eV is HSE06's by our DFT code.", "A carrier is widely spread in the hybrid. In so small a cell its exchange with itself and the size correction then make its level too deep, so that isn't settled.", "As the Fermi level rises through the gap, the defect's charge goes from +1 to 0. (+1/0) isn't settled, and came out 3.45 eV above the valence-band top and 0.15 eV below the conduction-band bottom. No negative state was found to be stable in the gap (but no starting structure put a second electron into the first one's distortion).", "Counting from the valence-band top, the study from r²SCAN's energies, in the same gap, has (+1/0) at 3.40 eV. That study's energy at a charge of 0 isn't plain r²SCAN's, whose self-interaction tends to spread a carrier. The trapped electron's energy is taken from its orbital, as calculated in the same structure without that carrier. Not all of that study's levels are settled.", "At a charge of +1, it has 2 Ti at 2.27 Å, 2 O at 2.61 Å and 4 Ba at 2.74 to 2.91 Å, where O had 2 Ti at 1.99 Å, 2 O at 2.57 Å and 4 Ba at 2.83 to 2.89 Å. At a charge of 0, with one unpaired electron and 33% of the atoms' spin on one Ti, it has 2 Ti at 2.25 Å, 2 O at 2.61 Å and 4 Ba at 2.74 to 2.92 Å, where O had 2 Ti at 1.99 Å, 2 O at 2.57 Å and 4 Ba at 2.83 to 2.89 Å.", "At a charge of 0 a carrier has a wide orbital, which in so small a cell gains up to 0.11 eV too much by exchange with itself, so it may be bound that much less.", "At a charge of −1 the extra electrons spread widely from each of the search's usual starting structures that settled in PBEsol, whose conduction band lies too low. So three distorted starting structures were relaxed again at a k-point where that band lies 0.20 eV higher. None gave a settled structure with those electrons localised in the gap. A DX centre isn't ruled out."], "on_the_method": {"known_error": "Twenty donors' levels were 0.13 eV from measured ones on average, but the eight deeper than 0.1 eV were 0.3 off and the worst 1.2."}}, "run_times": {"this_property": ["Our DFT code, r²SCAN single point (30 atoms, 24 k-points): 22 s on 4 vCPUs (AMD EPYC).", "Our DFT code, HSE06 single point (30 atoms, 32 k-points): 3.1 min on 16 vCPUs (AMD EPYC).", "Our DFT code, r²SCAN single point with band energies (30 atoms, 75 k-points, bands at 4 k-points): 14 s on 16 vCPUs (AMD EPYC).", "Our DFT code, r²SCAN DFPT Γ-point phonons, permittivity and Born charges with their ground state (30 atoms, 48 k-points, further k-points of its own for the field's response): 2.5 min on 16 vCPUs (AMD EPYC).", "Our DFT code, r²SCAN DFPT Γ-point phonons with their ground state (30 atoms, 192 k-points): 8.7 min on 16 vCPUs (AMD EPYC).", "pydefect, finite-size charge corrections, 13 runs: 2 to 4 s each on 4 vCPUs (Intel Xeon), summing to 39 s.", "Its runs, timed or not, include those on the perfect crystal, and the semilocal search for the defect's structures."]}}